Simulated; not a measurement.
{"molecule": "CH2(SiH3)2", "what": "How 1,3-disilapropane ionises, takes up an electron and breaks into ions, in the gas", "formula": "CH8Si2", "smiles": "[SiH3]C[SiH3]", "about": "Each species is calculated as one molecule in vacuum, in its lowest form found. Molecules are chosen to fill series, and some have never been made.", "series": ["The ions of carbosilanes, in the gas", "Ions by the loss of H from carbosilanes, in the gas"], "method": {"program": "PySCF 2.15.1, with density fitting. Our own code converges most of its orbitals, by direct minimisation, moves the atoms, and does some of its sums in a faster order.", "structures": "Relaxed in ωB97X-D3(BJ) and def2-TZVP (def2-SVP on C and H past 12 atoms), with core potentials beyond Kr, and with diffuse s and p functions for an anion. Differences of its forces gave the harmonic vibrations. Hirshfeld's charges and spins rest on spherical, spin-restricted Hartree–Fock atoms in their ground configurations, with fractional fillings.", "search": "A neutral's shapes, conformers and spins were searched with the learned potential OrbMol-v2, and then with DFT. Each ion was relaxed in its likely spins, first in def2-SVP, from the neutral's structure, from forms that the potential proposed and, with up to 8 atoms, from stretched and bent ones. It's the lowest form that any start reached, even if its bonds changed. Other isomers weren't searched for, and may lie lower.", "energies": "Differences of single points on those structures, with all electrons and scalar relativity (X2C), in x2c-TZVPPall with diffuse s, p and d functions (on H, x2c-TZVPall with a diffuse s). Each electronic state is the lowest found in ωB97X-D3(BJ), and the other methods start from it. Open shells are unrestricted, and so is a singlet where that was found to lower it. The main method is ωB97M-V, whose VV10 term is added after convergence, and B2GP-PLYP is a double hybrid. Each species has the spin that is lowest in ωB97M-V, unless all three other functionals put another lower. PBE0, and r²SCAN more so, tend to spread a hole or an extra electron too widely, which makes such ions too stable. An anion counts only if it holds its electron, in ωB97M-V and at its own structure, since the energy of one that doesn't depends on the basis.", "CCSD(T)": "On BHandHLYP's determinant of the same state, in x2c-QZVPPall with diffuse s to f functions (on H, x2c-TZVPPall with diffuse s and p). The empty orbitals are cut to the natural ones with fillings over about 10⁻⁴, and MP2 adds the rest. The valence is correlated, with the outer core of groups 1 to 12 and the filled d shell of groups 13 and 14. It isn't extrapolated to a complete basis.", "shared_terms": "Every method's value includes the same spin–orbit shift, from two-component X2C with Boettger's screening, in a split-valence basis, with 30% exact and 70% non-collinear Slater exchange, whose spin part is scaled where a transition metal's spin would otherwise change. In tests that scaling itself lowered a state by up to 0.14 eV (2% of an ionisation energy), and which states had it isn't recorded. The shift can also miss much of a degenerate level's lowering, which matters most in small radicals of heavy metals. Adiabatic values and thresholds are for 0 K, with the same unscaled zero-point energies. Vertical ones have none. An affinity is positive where the anion lies below the neutral.", "neutrals_whose_search_was_refined_in_PBE0-D3(BJ)_in_dft": ["SiH3"]}, "checks_against_measurements": ["On 58 measured vertical ionisation energies of main-group molecules (all closed-shell, and mostly halides, hydrides and organics), ωB97M-V is off by a mean of 0.14 eV (1.3%), which passes the limit of 3% that was set beforehand, as do its trends. Its mean signed error is -0.7%, and its largest is 0.64 eV. Its differences between related molecules are 8% off, and 123 of the 123 that are clearly not zero have the right sign. The other methods' mean errors are PBE0-D3(BJ) 2.6% on 58, r²SCAN-D4 3.9% on 58, B2GP-PLYP-D3(BJ) 1.5% on 58, CCSD(T) 0.8% on 57.", "On 34 measured adiabatic ionisation energies of main-group molecules (mostly small hydrides, halides and alkyls, and none of Ga, In, Sn or Zn), ωB97M-V is off by a mean of 0.16 eV (1.6%), which passes the limit of 3% that was set beforehand, as do its trends. Its mean signed error is -1.5%, and its largest is 0.49 eV. Its differences between related molecules are 6% off, and 62 of the 63 that are clearly not zero have the right sign. The other methods' mean errors are PBE0-D3(BJ) 2.0% on 52, r²SCAN-D4 2.6% on 52, B2GP-PLYP-D3(BJ) 1.4% on 52, CCSD(T) 0.7% on 52. Cases that ωB97M-V was probably fitted to don't count for it.", "On 16 measured thresholds of dissociative ionisation (of halomethanes, three hydrides and three carbonyls), ωB97M-V is off by a mean of 0.25 eV (2.1%), which passes the limit of 3% that was set beforehand, as do its trends. It had no case like this one, so this counts as unchecked.", "Vertical affinities and the other thresholds have no check of their own."], "check_of_the_search": "120 of these molecules, of up to 25 atoms, were drawn at random and calculated again from other starts, with twice the search. Of 63 main-group ones, 59 kept their ionisation energies and adiabatic affinity within 0.05 eV (about 0.5% of an ionisation energy), and in 1 a value changed by over 0.2 eV or only one search found the ion. Of 57 with a transition metal, 54 kept their ionisation energies and adiabatic affinity within 0.05 eV (about 0.5% of an ionisation energy), and in none a value changed by over 0.2 eV or only one search found the ion.", "check_in_a_second_code": "Psi4 1.11 repeated ωB97M-V's single points for 56 small molecules drawn at random, from its own first guess and with no search for the electronic state. Of 99 adiabatic ionisation energies and affinities, 88 agree within 0.02 eV (about 0.2% of an ionisation energy, or 1% of an affinity), and 9 differ by over 0.1 eV. In 8 of those Psi4's total energies are the higher, as they would be if it stopped in a higher state. The median difference is 0.3 meV. ", "ionisation": {"vertical_ionisation_energy": {"eV": {"ωB97M-V": 10.97, "PBE0-D3(BJ)": 10.74, "r²SCAN-D4": 10.6, "B2GP-PLYP-D3(BJ)": 10.95, "CCSD(T)": 11.07}, "agreement": "They agree on its sign, and span 0.47 eV (4% of ωB97M-V's).", "of_which_eV": {"spin–orbit": 0.0}}, "adiabatic_ionisation_energy": {"eV": {"ωB97M-V": 9.93, "PBE0-D3(BJ)": 9.78, "r²SCAN-D4": 9.7, "B2GP-PLYP-D3(BJ)": 9.91, "CCSD(T)": 10.03}, "agreement": "They agree on its sign, and span 0.33 eV (3% of ωB97M-V's).", "of_which_eV": {"zero-point": -0.06, "spin–orbit": 0.0}}, "the_ion's_relaxation_from_the_neutral's_structure_in_ωB97M-V_eV": -0.98, "the_orbital_that_is_emptied_in_ωB97M-V": {"percent_on": {"C 2p": 45, "Si 3p": 28, "H 1s": 24}, "rms_radius_Å": 2.0, "without_that_electron_it_is_a": "doublet"}}, "attachment": {"notes": ["At the neutral's structure, CH2(SiH3)2⁻ isn't bound in these calculations, so no vertical affinity is given.", "No form of CH2(SiH3)2⁻ was found that holds its electron and lies less than 1 eV above CH2(SiH3)2, in ωB97X-D3(BJ) and without zero-point energy."]}, "breaking": {"a_threshold_is": "The least energy that an electron has to bring, for two parts at rest in their lowest forms. An ion can appear later than that, since no barrier or rate of breaking is calculated, and attachment happens only at the molecule's resonances, which aren't calculated either. A negative threshold means that the step gives out energy. To break a bond into neutrals or an ion pair, an electron usually has to excite the molecule first, which can take several eV more than the energy given. Only the breaks that are listed were calculated, and another, such as one within a ligand or the loss of H2 or HX, may need less.", "breaks": [{"parts": [{"species": "CH2SiH3", "name": "silylmethyl radical", "spins": {"CH2SiH3": "doublet", "CH2SiH3⁺": "singlet", "CH2SiH3⁻": "singlet"}, "in_ωB97M-V_eV": {"adiabatic ionisation energy, to CH2SiH3⁺ (rearranged)": 6.86, "adiabatic electron affinity": 1.02}, "notes": ["CH2SiH3⁺ has 1 stretched or broken Si–H bond (2.37 Å) and 1 new C–H contact at a bonding distance (1.10 Å)."]}, {"species": "SiH3", "name": "silyl radical", "spins": {"SiH3": "doublet", "SiH3⁺": "singlet", "SiH3⁻": "singlet"}, "in_ωB97M-V_eV": {"adiabatic ionisation energy": 7.97, "adiabatic electron affinity": 1.45}}], "thresholds": [{"bond dissociation energy at 0 K": "CH2(SiH3)2 → CH2SiH3 + SiH3", "eV": {"ωB97M-V": 3.77, "PBE0-D3(BJ)": 3.59, "r²SCAN-D4": 3.41, "B2GP-PLYP-D3(BJ)": 3.67, "CCSD(T)": 3.71}, "agreement": "They agree on its sign, and span 0.36 eV (10% of ωB97M-V's).", "of_which_eV": {"zero-point": -0.23, "spin–orbit": 0.0}}, {"dissociative ionisation": "e⁻ + CH2(SiH3)2 → CH2SiH3⁺ (rearranged) + SiH3 + 2 e⁻", "eV": {"ωB97M-V": 10.63, "PBE0-D3(BJ)": 10.58, "r²SCAN-D4": 10.56, "B2GP-PLYP-D3(BJ)": 10.58, "CCSD(T)": 10.7}, "agreement": "They agree on its sign, and span 0.14 eV (1% of ωB97M-V's).", "of_which_eV": {"zero-point": -0.11, "spin–orbit": 0.0}, "dissociation_energy_of_CH2(SiH3)2⁺_into_these_in_ωB97M-V_eV": 0.7}, {"dissociative ionisation": "e⁻ + CH2(SiH3)2 → CH2SiH3 + SiH3⁺ + 2 e⁻", "eV": {"ωB97M-V": 11.75, "PBE0-D3(BJ)": 11.82, "r²SCAN-D4": 11.75, "B2GP-PLYP-D3(BJ)": 11.69, "CCSD(T)": 11.8}, "agreement": "They agree on its sign, and span 0.13 eV (1% of ωB97M-V's).", "of_which_eV": {"zero-point": -0.21, "spin–orbit": 0.0}, "dissociation_energy_of_CH2(SiH3)2⁺_into_these_in_ωB97M-V_eV": 1.82}, {"dissociative attachment": "e⁻ + CH2(SiH3)2 → CH2SiH3⁻ + SiH3", "eV": {"ωB97M-V": 2.75, "PBE0-D3(BJ)": 2.68, "r²SCAN-D4": 2.55, "B2GP-PLYP-D3(BJ)": 2.77, "CCSD(T)": 2.69}, "agreement": "They agree on its sign, and span 0.22 eV (8% of ωB97M-V's).", "of_which_eV": {"zero-point": -0.28, "spin–orbit": 0.0}}, {"dissociative attachment": "e⁻ + CH2(SiH3)2 → CH2SiH3 + SiH3⁻", "eV": {"ωB97M-V": 2.33, "PBE0-D3(BJ)": 2.28, "r²SCAN-D4": 2.14, "B2GP-PLYP-D3(BJ)": 2.43, "CCSD(T)": 2.33}, "agreement": "They agree on its sign, and span 0.29 eV (12% of ωB97M-V's).", "of_which_eV": {"zero-point": -0.28, "spin–orbit": 0.0}}, {"ion pair": "e⁻ + CH2(SiH3)2 → CH2SiH3⁺ (rearranged) + SiH3⁻ + e⁻", "eV": {"ωB97M-V": 9.18, "PBE0-D3(BJ)": 9.26, "r²SCAN-D4": 9.29, "B2GP-PLYP-D3(BJ)": 9.34, "CCSD(T)": 9.33}, "agreement": "They agree on its sign, and span 0.16 eV (2% of ωB97M-V's).", "of_which_eV": {"zero-point": -0.16, "spin–orbit": 0.0}}]}, {"parts": [{"species": "SiH3CH2SiH2", "spins": {"SiH3CH2SiH2": "doublet", "SiH3CH2SiH2⁺": "singlet", "SiH3CH2SiH2⁻": "singlet"}, "in_ωB97M-V_eV": {"adiabatic ionisation energy, to SiH3CH2SiH2⁺ (rearranged)": 6.51, "adiabatic electron affinity": 1.5}, "notes": ["SiH3CH2SiH2⁺ has 1 new Si–Si contact at a bonding distance (2.48 Å).", "In the search's def2-SVP, the lowest form with the neutral's bonds is a singlet 0.5 eV higher, which may not be a minimum."]}, {"species": "H", "name": "hydrogen atom", "spins": {"H": "doublet", "H⁺": "singlet", "H⁻": "singlet"}, "in_ωB97M-V_eV": {"adiabatic ionisation energy": 13.45, "adiabatic electron affinity": 0.76}}], "thresholds": [{"bond dissociation energy at 0 K": "CH2(SiH3)2 → SiH3CH2SiH2 + H", "eV": {"ωB97M-V": 3.93, "PBE0-D3(BJ)": 3.69, "r²SCAN-D4": 3.7, "B2GP-PLYP-D3(BJ)": 3.81, "CCSD(T)": 3.9}, "agreement": "They agree on its sign, and span 0.24 eV (6% of ωB97M-V's).", "of_which_eV": {"zero-point": -0.26, "spin–orbit": 0.0}}, {"dissociative ionisation": "e⁻ + CH2(SiH3)2 → SiH3CH2SiH2⁺ (rearranged) + H + 2 e⁻", "eV": {"ωB97M-V": 10.44, "PBE0-D3(BJ)": 10.33, "r²SCAN-D4": 10.41, "B2GP-PLYP-D3(BJ)": 10.42, "CCSD(T)": 10.56}, "agreement": "They agree on its sign, and span 0.23 eV (2% of ωB97M-V's).", "of_which_eV": {"zero-point": -0.2, "spin–orbit": 0.0}, "dissociation_energy_of_CH2(SiH3)2⁺_into_these_in_ωB97M-V_eV": 0.51}, {"dissociative ionisation": "e⁻ + CH2(SiH3)2 → SiH3CH2SiH2 + H⁺ + 2 e⁻", "eV": {"ωB97M-V": 17.38, "PBE0-D3(BJ)": 17.33, "r²SCAN-D4": 17.31, "B2GP-PLYP-D3(BJ)": 17.39, "CCSD(T)": 17.5}, "agreement": "They agree on its sign, and span 0.19 eV (1% of ωB97M-V's).", "of_which_eV": {"zero-point": -0.26, "spin–orbit": 0.0}, "dissociation_energy_of_CH2(SiH3)2⁺_into_these_in_ωB97M-V_eV": 7.45}, {"dissociative attachment": "e⁻ + CH2(SiH3)2 → SiH3CH2SiH2⁻ + H", "eV": {"ωB97M-V": 2.42, "PBE0-D3(BJ)": 2.35, "r²SCAN-D4": 2.39, "B2GP-PLYP-D3(BJ)": 2.51, "CCSD(T)": 2.46}, "agreement": "They agree on its sign, and span 0.16 eV (7% of ωB97M-V's).", "of_which_eV": {"zero-point": -0.32, "spin–orbit": 0.0}}, {"dissociative attachment": "e⁻ + CH2(SiH3)2 → SiH3CH2SiH2 + H⁻", "eV": {"ωB97M-V": 3.16, "PBE0-D3(BJ)": 3.11, "r²SCAN-D4": 3.02, "B2GP-PLYP-D3(BJ)": 3.3, "CCSD(T)": 3.18}, "agreement": "They agree on its sign, and span 0.28 eV (9% of ωB97M-V's).", "of_which_eV": {"zero-point": -0.26, "spin–orbit": 0.0}}, {"ion pair": "e⁻ + CH2(SiH3)2 → SiH3CH2SiH2⁺ (rearranged) + H⁻ + e⁻", "eV": {"ωB97M-V": 9.68, "PBE0-D3(BJ)": 9.74, "r²SCAN-D4": 9.73, "B2GP-PLYP-D3(BJ)": 9.91, "CCSD(T)": 9.84}, "agreement": "They agree on its sign, and span 0.23 eV (2% of ωB97M-V's).", "of_which_eV": {"zero-point": -0.2, "spin–orbit": 0.0}}]}, {"parts": [{"species": "SiH3CHSiH3", "spins": {"SiH3CHSiH3": "doublet", "SiH3CHSiH3⁺": "singlet", "SiH3CHSiH3⁻": "singlet"}, "in_ωB97M-V_eV": {"adiabatic ionisation energy, to SiH3CHSiH3⁺ (rearranged)": 6.24, "adiabatic electron affinity": 1.85}, "notes": ["SiH3CHSiH3⁺ has 1 stretched or broken Si–H bond (2.51 Å), 1 new Si–Si contact at a bonding distance (2.48 Å) and 1 new C–H contact at a bonding distance (1.09 Å)."]}, {"species": "H", "name": "hydrogen atom", "spins": {"H": "doublet", "H⁺": "singlet", "H⁻": "singlet"}, "in_ωB97M-V_eV": {"adiabatic ionisation energy": 13.45, "adiabatic electron affinity": 0.76}}], "thresholds": [{"bond dissociation energy at 0 K": "CH2(SiH3)2 → SiH3CHSiH3 + H", "eV": {"ωB97M-V": 4.2, "PBE0-D3(BJ)": 4.06, "r²SCAN-D4": 3.99, "B2GP-PLYP-D3(BJ)": 4.12, "CCSD(T)": 4.2}, "agreement": "They agree on its sign, and span 0.21 eV (5% of ωB97M-V's).", "of_which_eV": {"zero-point": -0.35, "spin–orbit": 0.0}}, {"dissociative ionisation": "e⁻ + CH2(SiH3)2 → SiH3CHSiH3⁺ (rearranged) + H + 2 e⁻", "eV": {"ωB97M-V": 10.44, "PBE0-D3(BJ)": 10.33, "r²SCAN-D4": 10.41, "B2GP-PLYP-D3(BJ)": 10.42, "CCSD(T)": 10.56}, "agreement": "They agree on its sign, and span 0.23 eV (2% of ωB97M-V's).", "of_which_eV": {"zero-point": -0.2, "spin–orbit": 0.0}, "dissociation_energy_of_CH2(SiH3)2⁺_into_these_in_ωB97M-V_eV": 0.51}, {"dissociative ionisation": "e⁻ + CH2(SiH3)2 → SiH3CHSiH3 + H⁺ + 2 e⁻", "eV": {"ωB97M-V": 17.66, "PBE0-D3(BJ)": 17.7, "r²SCAN-D4": 17.6, "B2GP-PLYP-D3(BJ)": 17.7, "CCSD(T)": 17.8}, "agreement": "They agree on its sign, and span 0.20 eV (1% of ωB97M-V's).", "of_which_eV": {"zero-point": -0.35, "spin–orbit": 0.0}, "dissociation_energy_of_CH2(SiH3)2⁺_into_these_in_ωB97M-V_eV": 7.72}, {"dissociative attachment": "e⁻ + CH2(SiH3)2 → SiH3CHSiH3⁻ + H", "eV": {"ωB97M-V": 2.35, "PBE0-D3(BJ)": 2.33, "r²SCAN-D4": 2.29, "B2GP-PLYP-D3(BJ)": 2.39, "CCSD(T)": 2.35}, "agreement": "They agree on its sign, and span 0.10 eV (4% of ωB97M-V's).", "of_which_eV": {"zero-point": -0.4, "spin–orbit": 0.0}}, {"dissociative attachment": "e⁻ + CH2(SiH3)2 → SiH3CHSiH3 + H⁻", "eV": {"ωB97M-V": 3.44, "PBE0-D3(BJ)": 3.48, "r²SCAN-D4": 3.31, "B2GP-PLYP-D3(BJ)": 3.61, "CCSD(T)": 3.48}, "agreement": "They agree on its sign, and span 0.30 eV (9% of ωB97M-V's).", "of_which_eV": {"zero-point": -0.35, "spin–orbit": 0.0}}, {"ion pair": "e⁻ + CH2(SiH3)2 → SiH3CHSiH3⁺ (rearranged) + H⁻ + e⁻", "eV": {"ωB97M-V": 9.68, "PBE0-D3(BJ)": 9.74, "r²SCAN-D4": 9.73, "B2GP-PLYP-D3(BJ)": 9.91, "CCSD(T)": 9.84}, "agreement": "They agree on its sign, and span 0.23 eV (2% of ωB97M-V's).", "of_which_eV": {"zero-point": -0.2, "spin–orbit": 0.0}}]}], "notes": ["In ωB97M-V the lowest dissociative ionisation here is e⁻ + CH2(SiH3)2 → SiH3CHSiH3⁺ (rearranged) + H + 2 e⁻, at 10.44 eV. It's the lowest in the other methods too.", "Of the thresholds given, the lowest whose ion keeps its own bonds is e⁻ + CH2(SiH3)2 → CH2SiH3 + SiH3⁺ + 2 e⁻, at 11.75 eV.", "In ωB97M-V the lowest dissociative attachment here is e⁻ + CH2(SiH3)2 → CH2SiH3 + SiH3⁻, at 2.33 eV. Another is lower in B2GP-PLYP-D3(BJ)."]}, "structures": [{"species": "CH2(SiH3)2", "spin": "singlet", "starts_relaxed": {"by the learned potential": 16, "by DFT": 1}, "in_ωB97X-D3(BJ)": {"parts": [{"part": "SiH3", "count": 1, "distances_Å": {"Si–H": [1.485, 1.485, 1.485]}, "Hirshfeld_charge_e": 0.09}, {"part": "CH2", "count": 1, "distances_Å": {"Si–C": 1.869, "C–H": [1.095, 1.095]}, "Hirshfeld_charge_e": -0.17}, {"part": "SiH3", "count": 1, "distances_Å": {"C–Si": 1.869, "Si–H": [1.485, 1.485, 1.485]}, "Hirshfeld_charge_e": 0.09}], "zero_point_energy_eV": 2.106, "atoms_Å": "Si 0.000 0.000 0.000; C 1.356 -0.132 1.281; Si 2.877 -1.012 0.644; H -0.413 -1.355 -0.444; H -1.190 0.701 0.545; H 0.490 0.752 -1.183; H 0.972 -0.666 2.155; H 1.635 0.874 1.611; H 2.525 -2.391 0.220; H 3.929 -1.093 1.689; H 3.430 -0.288 -0.528"}}, {"species": "CH2(SiH3)2⁺", "spin": "doublet", "⟨S²⟩_in_ωB97M-V": 0.75, "starts_relaxed": {"by the learned potential": 32, "by DFT": 2}, "in_ωB97X-D3(BJ)": {"parts": [{"part": "SiH3", "count": 1, "distances_Å": {"Si–H": [1.468, 1.472, 1.488]}, "Hirshfeld_charge_e": 0.44, "Hirshfeld_spin": 0.23}, {"part": "CH2", "count": 1, "distances_Å": {"Si–C": 1.981, "C–H": [1.09, 1.09]}, "Hirshfeld_charge_e": 0.12, "Hirshfeld_spin": 0.54}, {"part": "SiH3", "count": 1, "distances_Å": {"C–Si": 1.983, "Si–H": [1.468, 1.472, 1.487]}, "Hirshfeld_charge_e": 0.44, "Hirshfeld_spin": 0.23}], "zero_point_energy_eV": 2.046, "atoms_Å": "Si 0.000 0.000 0.000; C -1.169 -1.406 -0.761; Si -2.782 -0.274 -0.539; H -0.390 1.318 -0.527; H -0.065 -0.123 1.461; H 1.198 -0.591 -0.653; H -1.053 -1.637 -1.820; H -1.092 -2.298 -0.139; H -3.670 -1.467 -0.573; H -2.738 0.413 0.762; H -2.850 0.616 -1.703"}}], "run_times": ["search over shapes, conformers and spins, with the learned potential OrbMol-v2, 4 runs (7 to 11 atoms): 14 to 18 s each on 4 vCPUs (AMD EPYC).", "ωB97X-D3(BJ) relaxations of a neutral species, with its vibrations, and its single points in four functionals and with spin–orbit coupling, and its ions at that structure, its Hartree–Fock orbitals and its dipole in small fields, in PySCF, 6 runs (1 to 11 atoms): 6 to 441 s each on 4 vCPUs (AMD EPYC, Intel Xeon).", "CCSD(T) in a quadruple-zeta basis, in PySCF, 17 runs (1 to 11 atoms): 4 to 262 s each on 4 vCPUs (AMD EPYC).", "search over the ions' shapes, conformers and spins, with the learned potential OrbMol-v2, 5 runs (4 to 11 atoms): 14 to 108 s each on 4 vCPUs (AMD EPYC, Intel Xeon).", "ωB97X-D3(BJ) relaxations of a cation, with its vibrations, and its single points in four functionals and with spin–orbit coupling, in PySCF, 6 runs (1 to 11 atoms): 4 to 383 s each on 4 vCPUs (AMD EPYC).", "ωB97X-D3(BJ) relaxations of an anion, in PySCF (11 atoms): 188 s on 4 vCPUs (AMD EPYC).", "ωB97X-D3(BJ) relaxations of an anion, with its vibrations, and its single points in four functionals and with spin–orbit coupling, in PySCF, 5 runs (1 to 10 atoms): 4 to 295 s each on 4 vCPUs (AMD EPYC)."]}